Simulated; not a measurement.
{"formula": "La3Cu2In4", "space_group": "C2/m", "property": "plasma frequency and Fermi velocity", "method": {"name": "r²SCAN", "program": "The DFT code and BoltzTraP2 26.3.1", "known_error": "In our tests on 28 metals, its plasma frequencies missed the measured ones by 13% in the median and were mostly too high, most of all in the magnets Fe and FeSn, at 1.7 and 2.6 times the measured."}, "notes": ["BoltzTraP2 interpolated the bands from 713 irreducible k-points. The sums over the Fermi surface are at 300 K, without spin–orbit coupling. The plasma frequency is Drude's, unscreened. All electrons are taken to have one mean free path λ, which isn't calculated. Correlations that make electrons heavier are left out.", "These are the figures of the magnetic order that is given, and can change much with that order."], "caution": "The crystal's structure or ground state is in some doubt; see the notes after the results.", "values": {"plasma_frequency_eV": 2.27, "rms_fermi_velocity_1e5_m_per_s": 2.78, "resistivity_times_mean_free_path_1e-16_ohm_m2": 29.6, "lowest_plasma_frequency_eV": 2.1, "highest_plasma_frequency_eV": 2.53, "resistivity_times_mean_free_path_along_best_axis_1e-16_ohm_m2": 22.9, "resistivity_times_mean_free_path_along_worst_axis_1e-16_ohm_m2": 37.4, "spin_polarisation_of_current_percent": 21}, "structure": {"cell": {"a": 11.481, "b": 4.764, "c": 9.205, "beta": 111.94}, "sites": [["La", "2a", 0, 0, 0], ["La", "4i", 0.3253, 0, 0.3551], ["Cu", "4i", 0.4023, 0, 0.7301], ["In", "4i", 0.03, 0, 0.3581], ["In", "4i", 0.2648, 0, 0.9147]], "relaxed_in": "r²SCAN", "starting_structure": "a calculated one from the Alexandria database"}, "ground_state": {"method": "r²SCAN", "program": "dft", "energy_above_hull_meV_per_atom": 17, "magnetic_order": "ferromagnetic", "kind_of_order_is_decided_in_this_method": false}, "notes_on_the_results": {"notes": ["The plasma frequency is 2.53 eV at 7° from a, 2.16 along b and 2.10 at 7° from the normal to the ab plane, with a root mean square of 2.27.", "The resistivity times λ is 22.9 × 10⁻¹⁶ Ω m² at 4° from the normal to the bc plane, 32.5 at 4° from c and 37.4 along b, with a harmonic mean of 29.6.", "The mean plasma frequency is 1.76 eV for the majority spin and 1.43 eV for the minority spin, which add in squares. In these sums the two spins have 0.45 and 0.21 states per eV and atom, with root-mean-square velocities of 2.63 and 3.08 × 10⁵ m/s. With one relaxation time, the current's spin polarisation is 21%, in favour of the majority spin.", "The remaining notes are on the crystal's structure and ground state.", "The magnetic order is undecided, since the lowest states are too close to rank with confidence. DFT often gives a metal weak moments that the real one lacks, so this one's may not be real."]}, "run_times": {"this_property": ["r²SCAN single point with band energies, 5 runs (9 atoms, 480 k-points, spin-polarised): from 62 s (bands at 104 k-points) to 96 s (bands at 713 k-points) on 16 vCPUs (AMD EPYC), summing to 6.7 min.", "BoltzTraP2, band interpolation and Boltzmann transport, 3 runs (9 atoms): from 6 s (12 bands, 104 irreducible k-points) to 7 s (13 bands, 713 irreducible k-points) on 4 vCPUs (AMD EPYC), summing to 20 s.", "Together these used 1.8 vCPU-hours."]}}